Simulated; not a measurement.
{"formula": "MgSO4", "space_group": "Pnma", "property": "point defect", "of": {"defect": "Sc on Mg's site"}, "method": {"name": "r²SCAN supercell at one k-point, searched from several starting structures in PBEsol, corrected for its size, and set against HSE06's band edges", "program": "VASP 6.6.1, with our DFT code for the band edges and the permittivity, and pydefect 0.10.1 for the correction"}, "notes": ["Charges from +1 to −3 were calculated, in a supercell of 96 atoms whose images lie 10.9 Å apart. There, at one mean-value k-point, away from Γ, VASP relaxed 20 defect structures with PBEsol, and then, with r²SCAN, the best at each charge that the defect held. A relaxation stops, often at its first step in the second functional, once it is predicted to gain under 4 meV more in the first or 8 meV in the second, and that gain is counted. One that runs out of steps may have up to 50 meV left. The size correction (after Kumagai and Oba) uses a static permittivity of 6.6 to 9.5 by axis.", "Only the nearest neighbours are listed, so longer bonds may be left out.", "The remaining notes are on the crystal's structure and ground state.", "The gap in r²SCAN is typically 20 to 30% too narrow, by our tests."], "caution": "Some of these results are doubtful; see the notes after them.", "values": {"stable_charges": null, "transition_levels": null, "formation_energy_with_fermi_level_at_valence_band_top_eV": null, "formation_energy_with_fermi_level_in_mid_gap_eV": null}, "structure": {"cell": {"a": 8.611, "b": 6.66, "c": 4.756}, "sites": [["Mg", "4a", 0, 0, 0], ["S", "4c", 0.1788, 0.25, 0.476], ["O", "4c", 0.1244, 0.25, 0.7728], ["O", "4c", 0.3529, 0.25, 0.4613], ["O", "8d", 0.1249, 0.0674, 0.3367]], "relaxed_in": "r²SCAN", "starting_structure": "a measured one from the Crystallography Open Database"}, "ground_state": {"method": "r²SCAN", "program": "our DFT code", "energy_above_hull_meV_per_atom": 5, "magnetic_order": "none"}, "notes_on_the_results": {"notes": ["The band edges are HSE06's, by our DFT code, 7.8 eV apart. Aligned by the mean electrostatic potential, HSE06's valence-band top lies 0.87 eV below r²SCAN's, and its conduction-band bottom 0.37 eV above r²SCAN's, whose gap is 6.59 eV with the supercell's settings. Unless it is said below, a deep level stays put while those edges move, so its depth changes by that edge's shift.", "The defect's levels aren't settled, since at a charge of −2 a run didn't finish or didn't settle, and at a charge of −3 the whole cell rearranged. Started from the same rearrangement, the perfect supercell gains nothing that matters in PBEsol, so the rearrangement is the defect's own, and reaches too far for this cell.", "The study goes on without counting those runs of the defect, so none of the numbers below is settled. As the Fermi level rises through the gap, the defect's charge goes from +1 to −1, then −3. (+1/−1) lies 5.07 eV above the valence-band top and 2.77 eV below the conduction-band bottom. It takes more than one electron at once (negative U), and there the charge 0 lies 0.70 eV higher. (−1/−3) lies 6.58 eV above the valence-band top and 1.26 eV below the conduction-band bottom. It takes more than one electron at once (negative U), and there the charge −2 lies 0.51 eV higher. A missing state could only deepen the donor level.", "At a charge of +1, it has 6 O at 2.02 to 2.21 Å, where Mg had 6 O at 1.98 to 2.26 Å. At a charge of −1, it has 5 O at 1.80 to 2.33 Å, where Mg had 6 O at 1.98 to 2.26 Å (of which 1 O is now 2.41 Å away), and lies 0.5 Å off the site, and one O atom has moved 1.1 Å off its site. At a charge of −3, it has 3 O at 1.85 to 2.24 Å, where Mg had 6 O at 1.98 to 2.26 Å (of which 3 O are now 2.27 to 2.75 Å away), and lies 0.8 Å off the site, and one O atom has moved 1.4 Å off its site.", "Formation energy, not settled: 1.30 eV with the Fermi level in mid-gap (−2.63 eV at the valence-band top and −2.85 eV at the conduction-band bottom), under the conditions of growth that favour the defect most, with chemical potentials, counted from the elements at 0 K, of −6.49 eV for Sc and −4.30 eV for Mg, in equilibrium with elemental S, solid Sc₂O₃ from the Materials Project and solid Sc₂(SO₄)₃ from the Materials Project. Where the energy is below zero, the defect would form until it had moved the Fermi level.", "At a charge of −2 and −3 at least one starting structure didn't settle, or rearranged the whole cell, and is left out. Where Sc has a partly filled d or f shell, its levels are less sure, since r²SCAN misplaces such a shell.", "These further numbers aren't settled. Another state at a charge of −3 isn't counted, since the whole cell rearranged. If it is counted, then by r²SCAN's own states, at +1, 0, −1, −2 and −3, (−1/−3) lies 1.69 eV below the conduction-band bottom.", "The remaining notes are on the crystal's structure and ground state.", "The crystal lies 5 meV per atom above another structure of this formula, a measured one (COD 2300128) in space group Cmcm."], "on_the_method": {"known_error": "Twenty donors' levels were 0.15 eV from measured ones on average, but the seven deeper than 0.1 eV were 0.4 off and the worst 1.4; formation energies were 0.5 eV off for Schottky and Frenkel pairs, nearly all in halides, and a like calculation of neutral oxygen vacancies was 0.8 eV off."}}, "run_times": {"this_property": ["Our DFT code, r²SCAN single point (24 atoms, 36 k-points): 7 s on 4 vCPUs (Intel Xeon).", "Our DFT code, HSE06 single point with band energies (24 atoms, 24 k-points, bands at 2 k-points): 49 s on 16 vCPUs (Intel Xeon).", "Our DFT code, r²SCAN single point with band energies (24 atoms, 90 k-points, bands at 4 k-points): 18 s on 4 vCPUs (Intel Xeon).", "Our DFT code, r²SCAN DFPT Γ-point phonons, permittivity and Born charges with their ground state (24 atoms, 36 k-points, further k-points of its own for the field's response): 1.9 min on 4 vCPUs (Intel Xeon 6975P-C).", "pydefect, finite-size charge corrections, 21 runs: 2 to 3 s each on 4 vCPUs (AMD EPYC), summing to 50 s.", "Its runs, timed or not, include those on the perfect crystal, and any on an element, but not those behind its hull of competing phases."]}}